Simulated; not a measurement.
{"material": "Hf0.5Zr0.5O2 with Ga on 3.12% of the cation sites and Ta on 3.12% of the cation sites, stress-free", "series": ["Hf0.5Zr0.5O2 with 1 X on cation sites and 1 Ta on cation sites, in a cell of 32 formula units, stress-free: the element X changes", "Hf0.5Zr0.5O2 with 1 Ga on cation sites and 1 X on cation sites, in a cell of 32 formula units, stress-free: the element X changes", "Fluorite oxides with 1 Ga on cation sites and 1 Ta on cation sites, in a cell of 32 formula units, stress-free: the host changes", "Hf0.5Zr0.5O2 with n Ga on cation sites and n Ta on cation sites, in a cell of 32 formula units, stress-free: the number n changes"], "method": "Plane-wave PAW DFT in our DFT code, with static nuclei, in a neutral periodic cell of 32 formula units, Hf15Zr15GaTaO64. Structures were searched with the learned potential PET-MAD, which also proposed the steps, and relaxed on r²SCAN+rVV10's forces at the k-point (¼, ¼, ¼). Values in r²SCAN, PBEsol and LDA are each relaxed again in that functional, on its own lattice, and HSE06's are single points on the r²SCAN+rVV10 structures. Energies, gaps and charges are taken on four k-points that include Γ, after a search for lower electronic states, which also tries spin in the main method, and in the others if the gap is narrow. A gap is between the last filled and the first empty level there, a defect's included. The smooth cutoff is centred at 570 eV, or 510 eV in HSE06. The cell's edges are free and its angles held, but for the monoclinic phase's own. The polar phase's long axis is a, its polar and spacer layers alternate along b, and its polar axis is c. Space groups are those of the pure oxides. Each phase was tested for a plateau by relaxing its atoms further, towards 0.001 eV/Å, and then its cell if they moved, and any fall of over 0.5 meV per formula unit was kept. The cations are in one fixed quasi-random arrangement. Coordinations are Hoppe's effective ones, with their weighted bond lengths. The search for the tetragonal phase leans against forms in which Hf and Zr lose their eighth bond, and of two searches for a sevenfold phase, one that keeps it whole is preferred to one that half collapses. Two cells' levels are lined up by the mean electrostatic potential at their O atoms. There is no vibrational, surface or interface energy.", "known_errors": ["The checks against measurements give mean differences, for r²SCAN+rVV10 unless another method is named. Our marks were set beforehand. A value's is in brackets, and changes between compositions or stresses have to be within 50% of their size, with 80% going the right way.", "The polar phase's lattice constants, against measured ones of HfO2 with Ce, Y or Zr and of ZrO2: 0.6% off on 16 values (mark 1%). This met our marks.", "The HSE06 gap, against a film of Hf0.5Zr0.5O2: 6% too high on 1 value (mark 10%). This met our marks.", "The tetragonal phase's energy over the monoclinic's at 0 K, against the heats of that change in hot HfO2 and ZrO2: 28% too high on 2 values (mark 30%); the change is 98% off. This missed our marks.", "Whether the dopants with which one lab found a high remanent polarisation (Y, La, Sr, Ba, Nd, Sm and Er) favour polar over monoclinic HfO2, at 6.25%, more than those with a low one (Al, Ga, In, Mg, Co and Ni): 42 of 42 pairs go the right way. This met our marks. The order within either group wasn't tested.", "Which way HfO2's phases move with more Y, Sr, Ba, Mg or Ce, against experiment: 5 of 6 go the right way. This met our marks. The wrong one is Mg's.", "Other dopants weren't checked, nor the effects of vacancies or strain.", "VASP's r²SCAN+rVV10 differs by 6% on 23 energies (of 36 meV per formula unit on average).", "In undoped crystals, on 33 energies (of 47 meV per formula unit on average), the differences from the RPA are 6% for r²SCAN+rVV10, 33% for r²SCAN, 13% for PBEsol, 35% for LDA and 50% for HSE06.", "A doped cell's stress-free phases are searched twice, the second time harder. So a lower form may remain.", "Another quasi-random arrangement of the dopants changed 84 energies between phases by 24% on average, and 28 meV per formula unit at most."], "doubts": ["Some of these results are doubtful; see the notes after them."], "energy_over_the_polar_phase_meV_per_formula_unit": {"monoclinic (P2₁/c)": {"r²SCAN+rVV10": -38.7, "r²SCAN": -54.9, "PBEsol": -55.7, "LDA": -44.0, "HSE06": -65.3, "methods_agree_on_the_sign": "yes"}, "antipolar orthorhombic (Pbca)": {"r²SCAN+rVV10": -12.4, "r²SCAN": -7.3, "PBEsol": -10.1, "LDA": -12.9, "HSE06": -4.4, "methods_agree_on_the_sign": "yes"}, "tetragonal (P4₂/nmc)": {"r²SCAN+rVV10": 35.4, "r²SCAN": 36.4, "PBEsol": 33.9, "LDA": 24.1, "HSE06": 34.9, "methods_agree_on_the_sign": "yes"}, "non-polar orthorhombic (Pbcn)": {"r²SCAN+rVV10": 65.7, "r²SCAN": 26.5, "PBEsol": 65.4, "HSE06": 2.4, "methods_agree_on_the_sign": "yes among these, but there is no value in LDA"}}, "lowest_of_these": {"r²SCAN+rVV10": "monoclinic", "r²SCAN": "monoclinic", "PBEsol": "monoclinic", "LDA": "monoclinic", "HSE06": "monoclinic"}, "r²SCAN+rVV10_over_the_polar_phase_in_two_other_quasi_random_arrangements_searched_once_meV_per_formula_unit": [{"monoclinic": -39.8, "antipolar": -13.4, "tetragonal": 38.7, "Pbcn": 67.1}, {"monoclinic": -38.9, "antipolar": -10.1, "tetragonal": 34.3, "Pbcn": 67.3}], "changes": {"from": "Hf0.5Zr0.5O2, stress-free", "the monoclinic (P2₁/c) phase's energy over the polar phase's, in meV per formula unit": {"r²SCAN+rVV10": 0.2, "r²SCAN": 0.8, "PBEsol": 0.7, "LDA": 0.2, "HSE06": 0.3, "methods_agree_on_the_sign": "too close to tell"}, "the antipolar orthorhombic (Pbca) phase's energy over the polar phase's, in meV per formula unit": {"r²SCAN+rVV10": 4.4, "r²SCAN": 5.7, "PBEsol": 3.9, "LDA": 3.0, "HSE06": 6.1, "methods_agree_on_the_sign": "yes"}, "the tetragonal (P4₂/nmc) phase's energy over the polar phase's, in meV per formula unit": {"r²SCAN+rVV10": -18.5, "r²SCAN": -20.0, "PBEsol": -16.6, "LDA": -15.1, "HSE06": -19.3, "methods_agree_on_the_sign": "yes"}, "the non-polar orthorhombic (Pbcn) phase's energy over the polar phase's, in meV per formula unit": {"r²SCAN+rVV10": -22.6, "r²SCAN": -20.0, "PBEsol": -20.1, "HSE06": -17.1, "methods_agree_on_the_sign": "yes among these, but there is no value in LDA"}, "the polar phase's gap, in eV": {"r²SCAN+rVV10": -0.41, "r²SCAN": -0.39, "PBEsol": -0.36, "LDA": -0.39, "HSE06": -0.41, "methods_agree_on_the_sign": "yes"}, "the polar phase's last filled and first empty levels, in eV": {"HSE06": [0.05, -0.36]}}, "phases": {"polar orthorhombic (Pca2₁)": {"search": "PET-MAD relaxed 51 starts, of which 51 kept this phase, and r²SCAN+rVV10 refined 2.", "r²SCAN+rVV10": {"a_b_c_A": [5.249, 5.027, 5.054], "volume_per_cation_site_A3": 33.34, "by_element": {"Ga": {"coordination": 5.5, "bond_A": 2.023, "bader_charge_e": 2.02}, "Hf": {"coordination": 6.7, "bond_A": 2.129, "bader_charge_e": 2.73}, "Zr": {"coordination": 6.7, "bond_A": 2.142, "bader_charge_e": 2.69}, "Ta": {"coordination": 6.5, "bond_A": 2.043, "bader_charge_e": 3.04}, "O": {"coordination": 3.4, "bond_A": 2.128, "bader_charge_e": -1.35}}, "mean_anion_shifts_from_fluorite_A": {"tetragonal_along_a": 0.362, "polar_along_c": 0.276, "antipolar_along_c": 0.28}, "rms_shift_from_the_pure_phase_A": 0.06}, "r²SCAN": {"a_b_c_A": [5.269, 5.038, 5.07]}, "PBEsol": {"a_b_c_A": [5.242, 5.022, 5.048]}, "LDA": {"a_b_c_A": [5.195, 4.985, 5.006]}, "gap_eV": {"r²SCAN+rVV10": 4.17, "r²SCAN": 4.19, "PBEsol": 3.67, "LDA": 3.66, "HSE06": 5.31}}, "monoclinic (P2₁/c)": {"search": "PET-MAD relaxed 51 starts, of which 51 kept this phase, and r²SCAN+rVV10 refined 2.", "r²SCAN+rVV10": {"a_b_c_A": [5.277, 5.098, 5.185], "angles_deg": [90.0, 90.0, 99.0], "volume_per_cation_site_A3": 34.45, "by_element": {"Ga": {"coordination": 5.7, "bond_A": 2.024, "bader_charge_e": 2.02}, "Hf": {"coordination": 6.7, "bond_A": 2.127, "bader_charge_e": 2.72}, "Zr": {"coordination": 6.7, "bond_A": 2.136, "bader_charge_e": 2.68}, "Ta": {"coordination": 6.5, "bond_A": 2.041, "bader_charge_e": 3.04}, "O": {"coordination": 3.4, "bond_A": 2.126, "bader_charge_e": -1.35}}}, "r²SCAN": {"a_b_c_A": [5.314, 5.122, 5.181], "angles_deg": [90.0, 90.0, 99.2]}, "PBEsol": {"a_b_c_A": [5.287, 5.103, 5.171], "angles_deg": [90.0, 90.0, 99.4]}, "LDA": {"a_b_c_A": [5.225, 5.055, 5.143], "angles_deg": [90.0, 90.0, 99.3]}, "gap_eV": {"r²SCAN+rVV10": 4.09, "r²SCAN": 4.09, "PBEsol": 3.56, "LDA": 3.56, "HSE06": 5.2}, "last_filled_and_first_empty_levels'_shifts_from_the_polar_phase_eV": {"HSE06": [0.02, -0.1]}}, "antipolar orthorhombic (Pbca)": {"search": "PET-MAD relaxed 51 starts, of which 51 kept this phase, and r²SCAN+rVV10 refined 2.", "r²SCAN+rVV10": {"a_b_c_A": [5.224, 5.002, 5.056], "volume_per_cation_site_A3": 33.03, "by_element": {"Ga": {"coordination": 5.8, "bond_A": 2.047, "bader_charge_e": 2.02}, "Hf": {"coordination": 6.9, "bond_A": 2.134, "bader_charge_e": 2.73}, "Zr": {"coordination": 6.8, "bond_A": 2.145, "bader_charge_e": 2.69}, "Ta": {"coordination": 6.7, "bond_A": 2.048, "bader_charge_e": 3.04}, "O": {"coordination": 3.4, "bond_A": 2.131, "bader_charge_e": -1.35}}}, "r²SCAN": {"a_b_c_A": [5.233, 5.016, 5.07]}, "PBEsol": {"a_b_c_A": [5.218, 4.997, 5.05]}, "LDA": {"a_b_c_A": [5.179, 4.958, 5.007]}, "gap_eV": {"r²SCAN+rVV10": 4.16, "r²SCAN": 4.16, "PBEsol": 3.64, "LDA": 3.64, "HSE06": 5.29}, "last_filled_and_first_empty_levels'_shifts_from_the_polar_phase_eV": {"HSE06": [-0.09, -0.11]}}, "tetragonal (P4₂/nmc)": {"search": "PET-MAD relaxed 59 starts, of which 59 kept this phase, and r²SCAN+rVV10 refined 4.", "r²SCAN+rVV10": {"a_b_c_A": [5.197, 5.059, 5.058], "volume_per_cation_site_A3": 33.25, "by_element": {"Ga": {"coordination": 4.0, "bond_A": 1.891, "bader_charge_e": 1.99}, "Hf": {"coordination": 6.5, "bond_A": 2.13, "bader_charge_e": 2.74}, "Zr": {"coordination": 6.5, "bond_A": 2.144, "bader_charge_e": 2.7}, "Ta": {"coordination": 5.8, "bond_A": 2.011, "bader_charge_e": 3.04}, "O": {"coordination": 3.2, "bond_A": 2.123, "bader_charge_e": -1.35}}, "rms_shift_from_the_pure_phase_A": 0.14, "share_of_Hf_and_Zr_with_eight_bonds_of_those_that_vacancies_allow": 0.97}, "r²SCAN": {"a_b_c_A": [5.22, 5.07, 5.069]}, "PBEsol": {"a_b_c_A": [5.182, 5.053, 5.053]}, "LDA": {"a_b_c_A": [5.108, 5.009, 5.012]}, "gap_eV": {"r²SCAN+rVV10": 4.44, "r²SCAN": 4.45, "PBEsol": 3.94, "LDA": 3.82, "HSE06": 5.6}, "last_filled_and_first_empty_levels'_shifts_from_the_polar_phase_eV": {"HSE06": [-0.14, 0.15]}}, "non-polar orthorhombic (Pbcn)": {"search": "PET-MAD relaxed 51 starts, of which 51 kept this phase, and r²SCAN+rVV10 refined 2.", "r²SCAN+rVV10": {"a_b_c_A": [5.668, 4.939, 5.184], "volume_per_cation_site_A3": 36.28, "by_element": {"Ga": {"coordination": 5.8, "bond_A": 2.007, "bader_charge_e": 2.04}, "Hf": {"coordination": 5.8, "bond_A": 2.079, "bader_charge_e": 2.74}, "Zr": {"coordination": 5.8, "bond_A": 2.095, "bader_charge_e": 2.7}, "Ta": {"coordination": 5.8, "bond_A": 1.984, "bader_charge_e": 3.06}, "O": {"coordination": 2.9, "bond_A": 2.08, "bader_charge_e": -1.35}}}, "r²SCAN": {"a_b_c_A": [5.716, 4.93, 5.21]}, "PBEsol": {"a_b_c_A": [5.679, 4.93, 5.182]}, "gap_eV": {"r²SCAN+rVV10": 4.7, "r²SCAN": 4.69, "PBEsol": 4.2, "HSE06": 5.84}, "last_filled_and_first_empty_levels'_shifts_from_the_polar_phase_eV": {"HSE06": [-0.35, 0.18]}}}, "r²SCAN+rVV10_structure_of_the_polar_phase": {"cell_A": [[10.499, 0.0, 0.0], [0.0, 10.054, 0.0], [0.0, 0.0, 10.109]], "fractional_positions": {"Ga": "0.0233 0.9972 0.0115", "Hf": "0.0169 0.0103 0.4979; 0.9822 0.2370 0.7514; 0.0141 0.5078 0.5021; 0.9840 0.7429 0.2524; 0.2663 0.2412 0.5003; 0.2650 0.7413 0.5009; 0.4869 0.2429 0.2520; 0.4823 0.2424 0.7498; 0.5165 0.5089 0.9985; 0.5173 0.5069 0.5011; 0.4846 0.7404 0.2489; 0.7319 0.0116 0.7489; 0.7658 0.2399 0.9969; 0.7684 0.2414 0.4979; 0.7675 0.7475 0.0006", "Zr": "0.9859 0.2374 0.2446; 0.0138 0.5092 0.9994; 0.9833 0.7482 0.7537; 0.2353 0.0084 0.2495; 0.2293 0.0081 0.7524; 0.2605 0.2396 0.9978; 0.2330 0.5085 0.7491; 0.2654 0.7430 0.9988; 0.5134 0.0098 0.0002; 0.5155 0.0090 0.4985; 0.4849 0.7413 0.7486; 0.7368 0.0090 0.2455; 0.7351 0.5082 0.2490; 0.7361 0.5085 0.7505; 0.7655 0.7432 0.5005", "Ta": "0.2332 0.5090 0.2505", "O": "0.1372 0.1463 0.1297; 0.1182 0.1461 0.3776; 0.1328 0.1467 0.6268; 0.1060 0.1380 0.8810; 0.0719 0.4141 0.1855; 0.1870 0.4133 0.4237; 0.0661 0.4085 0.6778; 0.1814 0.4093 0.9296; 0.1404 0.6397 0.1312; 0.1168 0.6418 0.3742; 0.1337 0.6448 0.6247; 0.1149 0.6449 0.8778; 0.0680 0.9079 0.1807; 0.1842 0.9096 0.4304; 0.0646 0.9115 0.6753; 0.1808 0.9095 0.9326; 0.3851 0.1137 0.1264; 0.3672 0.1072 0.3752; 0.3826 0.1073 0.6247; 0.3617 0.1078 0.8748; 0.3138 0.3506 0.1879; 0.4345 0.3391 0.4322; 0.3154 0.3407 0.6785; 0.4308 0.3419 0.9304; 0.3812 0.6003 0.1282; 0.3605 0.6021 0.3711; 0.3840 0.6059 0.6217; 0.3667 0.6055 0.8753; 0.3198 0.8404 0.1790; 0.4337 0.8364 0.4299; 0.3133 0.8388 0.6805; 0.4322 0.8409 0.9295; 0.6356 0.1461 0.1245; 0.6180 0.1467 0.3735; 0.6334 0.1474 0.6241; 0.6090 0.1450 0.8750; 0.5664 0.4098 0.1790; 0.6833 0.4096 0.4296; 0.5651 0.4110 0.6807; 0.6820 0.4101 0.9301; 0.6329 0.6460 0.1244; 0.6134 0.6432 0.3748; 0.6343 0.6431 0.6246; 0.6161 0.6462 0.8759; 0.5658 0.9104 0.1816; 0.6847 0.9124 0.4301; 0.5638 0.9115 0.6793; 0.6818 0.9127 0.9302; 0.8906 0.1007 0.1113; 0.8690 0.1063 0.3692; 0.8834 0.1048 0.6190; 0.8514 0.1211 0.8616; 0.8200 0.3390 0.1773; 0.9346 0.3405 0.4281; 0.8174 0.3422 0.6745; 0.9317 0.3452 0.9270; 0.8862 0.6079 0.1266; 0.8663 0.6058 0.3768; 0.8857 0.6081 0.6267; 0.8649 0.6122 0.8777; 0.8153 0.8367 0.1836; 0.9349 0.8410 0.4293; 0.8141 0.8417 0.6813; 0.9325 0.8513 0.9333"}}, "notes_on_the_results": {"doubts": ["In LDA, the Pbcn phase relaxed to a structure nearer to the tetragonal phase. It ended 0.10 Å rms from the pure tetragonal phase, with 0 atoms over 0.7 Å from its sites, and 6% of the way to the polar phase."]}, "run_times": ["one phase's search with PET-MAD, and its r²SCAN+rVV10 relaxations in our DFT code, 20 runs (96 atoms): 104 to 1,357 s each on 8 vCPUs (AMD EPYC, Intel Xeon).", "tighter r²SCAN+rVV10 relaxations of the phases in our DFT code, 15 runs (96 atoms): 75 to 171 s each on 8 vCPUs (Intel Xeon).", "r²SCAN+rVV10 single points in our DFT code, with a search for lower electronic states and Bader charges (96 atoms): 759 s on 16 vCPUs (AMD EPYC).", "the phases, bands and saddle relaxed again in r²SCAN, in our DFT code, with steps from PET-MAD (96 atoms): 3,490 s on 8 vCPUs (Intel Xeon).", "tighter r²SCAN relaxations of the phases in our DFT code (96 atoms): 802 s on 8 vCPUs (Intel Xeon).", "r²SCAN single points in our DFT code, with a search for lower electronic states (96 atoms): 377 s on 16 vCPUs (AMD EPYC).", "the phases, bands and saddle relaxed again in PBEsol, in our DFT code, with steps from PET-MAD (96 atoms): 2,152 s on 8 vCPUs (Intel Xeon).", "tighter PBEsol relaxations of the phases in our DFT code (96 atoms): 615 s on 8 vCPUs (Intel Xeon).", "PBEsol single points in our DFT code, with a search for lower electronic states (96 atoms): 130 s on 16 vCPUs (Intel Xeon).", "the phases, bands and saddle relaxed again in LDA, in our DFT code, with steps from PET-MAD (96 atoms): 1,383 s on 8 vCPUs (AMD EPYC).", "tighter LDA relaxations of the phases in our DFT code (96 atoms): 175 s on 8 vCPUs (Intel Xeon).", "LDA single points in our DFT code, with a search for lower electronic states (96 atoms): 148 s on 16 vCPUs (Intel Xeon 6975P-C).", "HSE06 single points in our DFT code, with a search for lower electronic states, 2 runs (96 atoms): 78 to 95 s each on one H100.", "r²SCAN+rVV10 single points in our DFT code, with a search for lower electronic states, 3 runs (96 atoms): 158 to 264 s each on 16 vCPUs (AMD EPYC, Intel Xeon)."]}